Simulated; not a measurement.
{"material": "amorphous Si₀.₆Ca₀.₄O₁.₆ on Si₃Ge", "family": "amorphous insulators on silicon, germanium and other cubic channels", "design": {"channel": "Si3Ge", "host": "Si", "guest": "Ca", "share": 0.4, "nitrogen": 0}, "what": "one periodic stack of amorphous Si₀.₆Ca₀.₄O₁.₆ and Si₃Ge(001), with two interfaces", "formula": "Ca20Ge24O96Si94", "method": "A stack is periodic, with two abrupt interfaces on Si₃Ge(001), and has no native oxide, interlayer, hydrogen or fixed charge. The insulator has just enough extra anions to take the electrons of the faces' cut bonds. The channel is an unstrained, ordered cell of eight atoms, and not a random alloy. The insulator was melted and quenched between the faces by the learned potential PET-MAD, with every mass set to 25 u, under restraints that keep the channel whole, its back bonds free of anions, the anions apart and the film unpolarised. Then r²SCAN relaxed it for up to about eight steps at one k-point, with the channel's inner planes held, and lined up the two sides by the potentials at their atoms. The insulator's edges are medians over 6 cells of the glass alone, which PET-MAD quenched and r²SCAN relaxed. They are from PBE0 with 1/ε∞ of exact exchange, in one snapshot of PET-MAD's zero-point and 300 K vibrations. The channel's edges are HSE06's at r²SCAN's lattice, with the valence edge raised as spin–orbit coupling raises r²SCAN's. The code is our DFT code, but for the channel's lattice and spin–orbit shift and the glass's ε∞, which are VASP's.", "check_against_measurements": {"summary": "This method failed its check, against internal photoemission from one group on 12 channels and photoemission from seven groups on silicon. Between channels, a change in the insulator's conduction edge over the channel's valence edge was 0.68 eV off (root mean square), where 0.5 was allowed and predicting no change gives 0.70. A change of insulator was 0.69 eV off for electrons, against 0.64, and 0.87 for holes, against 0.92. Without silica, both were about twice as far off as predicting no change. Against internal photoemission, the conduction edges of insulators other than silica lay 0.5 eV too low on silicon, on average, and 0.5 eV too high on germanium. Barriers for holes were 0.7 eV too high on average, and Al₂O₃'s and HfO₂'s on silicon 0.9 to 2.3 eV too high. Nine of the alloy channels weren't compared, SiGe among them. The channel's gap, which the barrier for electrons subtracts, is unchecked, as are the density, the permittivity and the bonds.", "properties": {}}, "caveats": ["The potential feels no long-range field, and it sets where the ions near the interface end up, and so the interface's dipole. Melting eight pairs again in r²SCAN moved their mean barriers by up to 0.7 eV, and the standard errors leave that out.", "A stack has a gap if r²SCAN gives it over 0.3 eV at its one k-point. The others are averaged in, and the mean is unsound if they are the majority.", "By our own rule, a cell is partly crystallised if its cations' strongest Bragg peak is over half a perfect crystal's. Glassy ones have 0.15 to 0.4 of it, and some lie between.", "The hybrid's gaps of these glasses can miss those of real films by about 2 eV either way. Silica's is 9.9 eV against a measured 8.9 (Afanas'ev and Stesmans, 2000)."], "against_photoemission": "This very pair wasn't compared. In the check's Si₀.₆Hf₀.₄O₂ on Si, the insulator's conduction edge over the channel's valence edge is 0.28 eV above one group's measured value, and the barrier for holes is 1.22 eV above one group's measured value. In the check's SiO₂ on Si, the insulator's conduction edge over the channel's valence edge is 0.11 eV below the median of 3 series of measurements (whose values span 0.2 eV), and the barrier for holes is 1.13 eV above the median of 5 series of measurements (whose values span 0.5 eV). This design may miss by another amount.", "this_stack": {"electron_barrier_ev": 1.424, "hole_barrier_ev": 5.546, "r2scan_gap_at_one_k_point_ev": 1.161}, "mean_of_all_stacks": {"electron_barrier_ev": 2.541, "hole_barrier_ev": 4.429, "percent_with_a_gap": 90.0}, "partly_crystallised": false, "strongest_bragg_peak_of_the_cations": 0.147, "mean_atom_of_the_channel_faces": {"bonds_to_insulator_anions": 2.188, "bonds_to_insulator_cations": 0.0, "bonds_along_the_face": 0.0, "share_with_under_four_bonds": 0.0}, "largest_force_left_ev_angstrom": 0.104, "quench_ps": 13.8, "structure_from_learned_potential": {"lattice_angstrom": [[10.99, 0.0, 0.0], [0.0, 10.99, 0.0], [0.0, 0.0, 34.572]], "sites_fractional": [["Si", 0.9759, 0.9722, 0.4018], ["Si", 0.2801, 0.2697, 0.3994], ["Si", 0.9789, 0.4726, 0.4007], ["Si", 0.282, 0.7871, 0.4], ["Si", 0.4887, 0.9933, 0.3967], ["Si", 0.7768, 0.2641, 0.3985], ["Si", 0.4821, 0.4795, 0.3971], ["Si", 0.7719, 0.7593, 0.3991], ["Ge", 0.1247, 0.368, 0.3612], ["Si", 0.3826, 0.1329, 0.3571], ["Ge", 0.1221, 0.872, 0.3613], ["Si", 0.3786, 0.6315, 0.3608], ["Ge", 0.6274, 0.3693, 0.3596], ["Si", 0.8818, 0.1207, 0.3599], ["Ge", 0.6282, 0.8712, 0.3605], ["Si", 0.8804, 0.6197, 0.3597], ["Si", 0.0019, 0.2466, 0.3189], ["Ge", 0.2499, 0.0027, 0.3194], ["Si", 0.001, 0.7467, 0.3191], ["Ge", 0.2486, 0.5031, 0.3202], ["Si", 0.5038, 0.2513, 0.317], ["Ge", 0.7509, 0.0017, 0.3189], ["Si", 0.5014, 0.7497, 0.3189], ["Ge", 0.7498, 0.5018, 0.3187], ["Si", 0.1236, 0.1264, 0.2782], ["Si", 0.3764, 0.3736, 0.2782], ["Si", 0.1236, 0.6264, 0.2782], ["Si", 0.3764, 0.8736, 0.2782], ["Si", 0.6236, 0.1264, 0.2782], ["Si", 0.8764, 0.3736, 0.2782], ["Si", 0.6236, 0.6264, 0.2782], ["Si", 0.8764, 0.8736, 0.2782], ["Si", 0.9986, 0.0014, 0.2393], ["Si", 0.2514, 0.2486, 0.2393], ["Si", 0.9986, 0.5014, 0.2393], ["Si", 0.2514, 0.7486, 0.2393], ["Si", 0.4986, 0.0014, 0.2393], ["Si", 0.7514, 0.2486, 0.2393], ["Si", 0.4986, 0.5014, 0.2393], ["Si", 0.7514, 0.7486, 0.2393], ["Ge", 0.1236, 0.3736, 0.1996], ["Si", 0.3764, 0.1264, 0.1996], ["Ge", 0.1236, 0.8736, 0.1996], ["Si", 0.3764, 0.6264, 0.1996], ["Ge", 0.6236, 0.3736, 0.1996], ["Si", 0.8764, 0.1264, 0.1996], ["Ge", 0.6236, 0.8736, 0.1996], ["Si", 0.8764, 0.6264, 0.1996], ["Si", 0.9986, 0.2486, 0.1589], ["Ge", 0.2514, 0.0014, 0.1589], ["Si", 0.9986, 0.7486, 0.1589], ["Ge", 0.2514, 0.5014, 0.1589], ["Si", 0.4986, 0.2486, 0.1589], ["Ge", 0.7514, 0.0014, 0.1589], ["Si", 0.4986, 0.7486, 0.1589], ["Ge", 0.7514, 0.5014, 0.1589], ["Si", 0.1236, 0.1264, 0.1192], ["Si", 0.3764, 0.3736, 0.1192], ["Si", 0.1236, 0.6264, 0.1192], ["Si", 0.3764, 0.8736, 0.1192], ["Si", 0.6236, 0.1264, 0.1192], ["Si", 0.8764, 0.3736, 0.1192], ["Si", 0.6236, 0.6264, 0.1192], ["Si", 0.8764, 0.8736, 0.1192], ["Si", 0.9939, 0.0041, 0.08], ["Si", 0.2487, 0.2464, 0.0812], ["Si", 0.0036, 0.5018, 0.0778], ["Si", 0.2549, 0.7417, 0.0796], ["Si", 0.5008, 0.9981, 0.0816], ["Si", 0.7588, 0.2449, 0.0816], ["Si", 0.5006, 0.5049, 0.0805], ["Si", 0.7517, 0.7506, 0.0785], ["Ge", 0.121, 0.3536, 0.0367], ["Si", 0.3808, 0.1301, 0.0438], ["Ge", 0.1193, 0.8673, 0.0445], ["Si", 0.384, 0.6219, 0.0364], ["Ge", 0.6359, 0.3805, 0.0456], ["Si", 0.8812, 0.1359, 0.038], ["Ge", 0.6019, 0.8599, 0.0397], ["Si", 0.8969, 0.6451, 0.0381], ["Si", 0.9786, 0.294, 0.9845], ["Ge", 0.2569, 0.9933, 0.0064], ["Si", 0.006, 0.7974, 0.9864], ["Ge", 0.3078, 0.4316, 0.0018], ["Si", 0.5213, 0.2454, 0.0086], ["Ge", 0.7108, 0.0267, 0.0054], ["Si", 0.4318, 0.7649, 0.9854], ["Ge", 0.7751, 0.4961, 0.0031], ["O", 0.0846, 0.7577, 0.592], ["O", 0.4671, 0.8777, 0.6749], ["O", 0.7341, 0.5554, 0.953], ["O", 0.8941, 0.8105, 0.8472], ["O", 0.1357, 0.7904, 0.9615], ["Si", 0.3405, 0.6969, 0.8619], ["O", 0.6676, 0.5625, 0.7188], ["O", 0.9338, 0.1882, 0.7607], ["O", 0.1404, 0.5217, 0.789], ["O", 0.3226, 0.293, 0.5352], ["O", 0.3227, 0.6355, 0.5062], ["Ca", 0.1922, 0.3469, 0.8247], ["O", 0.5597, 0.0909, 0.7022], ["Ca", 0.7742, 0.4826, 0.6684], ["O", 0.9789, 0.3017, 0.8255], ["O", 0.3054, 0.8532, 0.5805], ["Si", 0.6107, 0.9725, 0.781], ["O", 0.5081, 0.5785, 0.5815], ["O", 0.3689, 0.0699, 0.5529], ["Si", 0.5189, 0.9153, 0.8592], ["O", 0.7202, 0.4077, 0.8494], ["O", 0.5664, 0.1841, 0.4989], ["O", 0.8269, 0.0892, 0.6663], ["Ca", 0.5658, 0.2517, 0.6579], ["Ca", 0.2387, 0.8712, 0.7518], ["O", 0.6133, 0.5986, 0.8084], ["Si", 0.3954, 0.9214, 0.5502], ["O", 0.9974, 0.7409, 0.5176], ["O", 0.3482, 0.6776, 0.953], ["O", 0.244, 0.7737, 0.8915], ["O", 0.3546, 0.4436, 0.6221], ["O", 0.9763, 0.1756, 0.955], ["O", 0.2463, 0.8108, 0.6521], ["Si", 0.1397, 0.6557, 0.8059], ["O", 0.7052, 0.1918, 0.6075], ["Ca", 0.2231, 0.0808, 0.6694], ["Si", 0.1522, 0.4448, 0.9264], ["Ca", 0.3804, 0.2452, 0.7457], ["O", 0.022, 0.0136, 0.443], ["O", 0.591, 0.9419, 0.8991], ["O", 0.3687, 0.5645, 0.8764], ["Ca", 0.4446, 0.4828, 0.5282], ["Si", 0.2816, 0.3323, 0.641], ["O", 0.8721, 0.3714, 0.4114], ["O", 0.7292, 0.9548, 0.9571], ["O", 0.4505, 0.3504, 0.9824], ["O", 0.6194, 0.9146, 0.8245], ["O", 0.935, 0.1232, 0.5971], ["Si", 0.0161, 0.3308, 0.6721], ["Ca", 0.5067, 0.6372, 0.7544], ["O", 0.016, 0.9974, 0.9076], ["Si", 0.2779, 0.1881, 0.5632], ["O", 0.5193, 0.8968, 0.7511], ["O", 0.7646, 0.1938, 0.8122], ["Ca", 0.6466, 0.0845, 0.5516], ["Si", 0.706, 0.258, 0.8511], ["O", 0.6064, 0.1454, 0.9869], ["O", 0.8701, 0.8638, 0.4147], ["O", 0.3679, 0.8961, 0.9832], ["Si", 0.0459, 0.0483, 0.5799], ["O", 0.5417, 0.5283, 0.4379], ["O", 0.5867, 0.4541, 0.6423], ["O", 0.2533, 0.7529, 0.4466], ["O", 0.0645, 0.6552, 0.8473], ["O", 0.0374, 0.5329, 0.4376], ["Ca", 0.9688, 0.4298, 0.766], ["O", 0.5371, 0.1033, 0.7873], ["Si", 0.0392, 0.0405, 0.9516], ["Si", 0.3591, 0.7539, 0.4816], ["O", 0.9676, 0.4332, 0.7008], ["Si", 0.6447, 0.8588, 0.9348], ["Si", 0.4655, 0.1512, 0.827], ["Ca", 0.9245, 0.9005, 0.7798], ["Ca", 0.4673, 0.508, 0.9284], ["Ca", 0.3696, 0.1417, 0.483], ["O", 0.7223, 0.1997, 0.4374], ["O", 0.8383, 0.7617, 0.5765], ["O", 0.1334, 0.591, 0.9241], ["Ca", 0.9276, 0.3574, 0.8909], ["O", 0.1649, 0.2515, 0.7604], ["O", 0.8576, 0.5785, 0.817], ["O", 0.5517, 0.7689, 0.9565], ["O", 0.341, 0.7271, 0.7183], ["O", 0.6168, 0.6024, 0.5058], ["O", 0.8783, 0.5947, 0.8913], ["Ca", 0.8225, 0.0007, 0.8839], ["O", 0.3446, 0.2662, 0.6775], ["O", 0.14, 0.1341, 0.5562], ["O", 0.3775, 0.3816, 0.4101], ["O", 0.7436, 0.9751, 0.7633], ["O", 0.3384, 0.0231, 0.7198], ["O", 0.0578, 0.2011, 0.6941], ["O", 0.1807, 0.0553, 0.9645], ["Ca", 0.757, 0.136, 0.7223], ["Si", 0.6464, 0.4277, 0.7371], ["Si", 0.9162, 0.6663, 0.8508], ["O", 0.1295, 0.9807, 0.6147], ["O", 0.0884, 0.0143, 0.7415], ["O", 0.7325, 0.0207, 0.4911], ["Si", 0.3733, 0.7598, 0.6743], ["O", 0.4576, 0.7847, 0.8606], ["O", 0.5377, 0.0469, 0.4391], ["Si", 0.8167, 0.6559, 0.9303], ["O", 0.0381, 0.3954, 0.9523], ["O", 0.9907, 0.9416, 0.5527], ["O", 0.5373, 0.9013, 0.5574], ["O", 0.2851, 0.2149, 0.6099], ["Si", 0.835, 0.1719, 0.6293], ["O", 0.4238, 0.0254, 0.85], ["O", 0.2803, 0.4315, 0.949], ["O", 0.0848, 0.7683, 0.7811], ["O", 0.3757, 0.901, 0.407], ["O", 0.695, 0.3265, 0.7061], ["O", 0.7864, 0.2073, 0.886], ["O", 0.3559, 0.232, 0.8135], ["O", 0.7471, 0.4217, 0.7744], ["O", 0.4924, 0.7506, 0.4617], ["O", 0.7334, 0.7641, 0.9119], ["Si", 0.9709, 0.7884, 0.5608], ["Si", 0.9138, 0.1808, 0.8093], ["Si", 0.4773, 0.5326, 0.6245], ["O", 0.5636, 0.2221, 0.854], ["Si", 0.4762, 0.9756, 0.7108], ["O", 0.8449, 0.3569, 0.9864], ["Ca", 0.9103, 0.9185, 0.4848], ["O", 0.1385, 0.3652, 0.6472], ["O", 0.9578, 0.0495, 0.8252], ["O", 0.7145, 0.7005, 0.4392], ["O", 0.9003, 0.3067, 0.6423], ["O", 0.9682, 0.9413, 0.9794], ["Ca", 0.1201, 0.6222, 0.4847], ["Ca", 0.6461, 0.7175, 0.5596], ["Si", 0.7219, 0.5082, 0.813], ["Si", 0.597, 0.6436, 0.4621], ["Si", 0.6464, 0.1122, 0.4667], ["Ca", 0.0891, 0.8923, 0.8612], ["O", 0.2506, 0.2002, 0.4381], ["O", 0.9184, 0.7193, 0.9562], ["O", 0.2774, 0.7093, 0.8184], ["O", 0.5073, 0.411, 0.7501], ["Si", 0.2156, 0.7069, 0.9337], ["O", 0.1368, 0.38, 0.8858], ["O", 0.3514, 0.8835, 0.5061], ["Si", 0.0705, 0.1598, 0.7409], ["Si", 0.1914, 0.8419, 0.6094], ["O", 0.436, 0.6507, 0.6508]]}, "structure_after_r2scan": {"lattice_angstrom": [[10.99, 0.0, 0.0], [0.0, 10.99, 0.0], [0.0, 0.0, 34.572]], "sites_fractional": [["Si", 0.9754, 0.9777, 0.3999], ["Si", 0.279, 0.2735, 0.3982], ["Si", 0.9739, 0.4767, 0.399], ["Si", 0.2804, 0.7893, 0.3973], ["Si", 0.4853, 0.9938, 0.3942], ["Si", 0.7737, 0.2685, 0.397], ["Si", 0.4797, 0.482, 0.3948], ["Si", 0.7704, 0.7635, 0.3966], ["Ge", 0.1219, 0.3705, 0.3612], ["Si", 0.3807, 0.1364, 0.3565], ["Ge", 0.1194, 0.8739, 0.3602], ["Si", 0.3771, 0.634, 0.3595], ["Ge", 0.6248, 0.3711, 0.3584], ["Si", 0.8797, 0.125, 0.3594], ["Ge", 0.6253, 0.8726, 0.3591], ["Si", 0.8778, 0.6224, 0.3586], ["Si", 0.0021, 0.2479, 0.3183], ["Ge", 0.2504, 0.0033, 0.3188], ["Si", 0.0001, 0.7469, 0.3182], ["Ge", 0.2478, 0.5025, 0.3196], ["Si", 0.5034, 0.2512, 0.3161], ["Ge", 0.7517, 0.0031, 0.3183], ["Si", 0.5009, 0.7497, 0.3177], ["Ge", 0.7497, 0.5023, 0.3177], ["Si", 0.1236, 0.1264, 0.2782], ["Si", 0.3764, 0.3736, 0.2782], ["Si", 0.1236, 0.6264, 0.2782], ["Si", 0.3764, 0.8736, 0.2782], ["Si", 0.6236, 0.1264, 0.2782], ["Si", 0.8764, 0.3736, 0.2782], ["Si", 0.6236, 0.6264, 0.2782], ["Si", 0.8764, 0.8736, 0.2782], ["Si", 0.9986, 0.0014, 0.2393], ["Si", 0.2514, 0.2486, 0.2393], ["Si", 0.9986, 0.5014, 0.2393], ["Si", 0.2514, 0.7486, 0.2393], ["Si", 0.4986, 0.0014, 0.2393], ["Si", 0.7514, 0.2486, 0.2393], ["Si", 0.4986, 0.5014, 0.2393], ["Si", 0.7514, 0.7486, 0.2393], ["Ge", 0.1236, 0.3736, 0.1996], ["Si", 0.3764, 0.1264, 0.1996], ["Ge", 0.1236, 0.8736, 0.1996], ["Si", 0.3764, 0.6264, 0.1996], ["Ge", 0.6236, 0.3736, 0.1996], ["Si", 0.8764, 0.1264, 0.1996], ["Ge", 0.6236, 0.8736, 0.1996], ["Si", 0.8764, 0.6264, 0.1996], ["Si", 0.9986, 0.2486, 0.1589], ["Ge", 0.2514, 0.0014, 0.1589], ["Si", 0.9986, 0.7486, 0.1589], ["Ge", 0.2514, 0.5014, 0.1589], ["Si", 0.4986, 0.2486, 0.1589], ["Ge", 0.7514, 0.0014, 0.1589], ["Si", 0.4986, 0.7486, 0.1589], ["Ge", 0.7514, 0.5014, 0.1589], ["Si", 0.1236, 0.1264, 0.1192], ["Si", 0.3764, 0.3736, 0.1192], ["Si", 0.1236, 0.6264, 0.1192], ["Si", 0.3764, 0.8736, 0.1192], ["Si", 0.6236, 0.1264, 0.1192], ["Si", 0.8764, 0.3736, 0.1192], ["Si", 0.6236, 0.6264, 0.1192], ["Si", 0.8764, 0.8736, 0.1192], ["Si", 0.9934, 0.0042, 0.0791], ["Si", 0.2462, 0.2485, 0.0815], ["Si", 0.002, 0.5038, 0.0775], ["Si", 0.2512, 0.7437, 0.0791], ["Si", 0.499, 0.9984, 0.0814], ["Si", 0.7588, 0.2455, 0.0815], ["Si", 0.5003, 0.5055, 0.0811], ["Si", 0.7486, 0.7516, 0.0776], ["Ge", 0.1175, 0.355, 0.0369], ["Si", 0.3765, 0.1301, 0.0445], ["Ge", 0.1153, 0.8668, 0.0419], ["Si", 0.381, 0.6207, 0.0369], ["Ge", 0.6328, 0.3786, 0.0462], ["Si", 0.8768, 0.1351, 0.0361], ["Ge", 0.5976, 0.8615, 0.0376], ["Si", 0.8917, 0.6441, 0.0365], ["Si", 0.9718, 0.2853, 0.9873], ["Ge", 0.2521, 0.997, 0.0068], ["Si", 0.9967, 0.7938, 0.986], ["Ge", 0.3009, 0.4349, 0.0029], ["Si", 0.5158, 0.2456, 0.0101], ["Ge", 0.7027, 0.029, 0.0034], ["Si", 0.4264, 0.7704, 0.9886], ["Ge", 0.7704, 0.4915, 0.004], ["O", 0.0741, 0.7559, 0.5881], ["O", 0.4596, 0.8682, 0.6692], ["O", 0.716, 0.5563, 0.955], ["O", 0.8824, 0.7976, 0.8497], ["O", 0.1198, 0.7923, 0.9564], ["Si", 0.339, 0.6829, 0.8618], ["O", 0.6564, 0.5543, 0.715], ["O", 0.9304, 0.1761, 0.7572], ["O", 0.1169, 0.5148, 0.7862], ["O", 0.3199, 0.2872, 0.5312], ["O", 0.3246, 0.6349, 0.5033], ["Ca", 0.1855, 0.3401, 0.8229], ["O", 0.5579, 0.0802, 0.6952], ["Ca", 0.7629, 0.4812, 0.6642], ["O", 0.9816, 0.2782, 0.8241], ["O", 0.2988, 0.8446, 0.5761], ["Si", 0.6041, 0.9667, 0.7751], ["O", 0.5002, 0.5668, 0.5763], ["O", 0.3658, 0.0647, 0.5516], ["Si", 0.5102, 0.9067, 0.8529], ["O", 0.7066, 0.3964, 0.8445], ["O", 0.5588, 0.1822, 0.4967], ["O", 0.8279, 0.0883, 0.66], ["Ca", 0.5607, 0.2457, 0.6527], ["Ca", 0.2208, 0.866, 0.7452], ["O", 0.5982, 0.5864, 0.8032], ["Si", 0.3901, 0.9166, 0.5471], ["O", 0.9924, 0.7437, 0.5136], ["O", 0.3337, 0.6805, 0.9567], ["O", 0.2421, 0.7632, 0.89], ["O", 0.3456, 0.4356, 0.6181], ["O", 0.9646, 0.172, 0.9534], ["O", 0.2358, 0.807, 0.6476], ["Si", 0.127, 0.6438, 0.8068], ["O", 0.7035, 0.1909, 0.6026], ["Ca", 0.2035, 0.0712, 0.6672], ["Si", 0.1523, 0.4388, 0.9267], ["Ca", 0.3696, 0.2365, 0.7404], ["O", 0.0195, 0.014, 0.4421], ["O", 0.5761, 0.9295, 0.894], ["O", 0.3855, 0.5638, 0.8815], ["Ca", 0.4451, 0.4744, 0.52], ["Si", 0.2691, 0.3259, 0.6364], ["O", 0.8674, 0.3759, 0.4106], ["O", 0.7094, 0.9576, 0.9526], ["O", 0.4438, 0.3528, 0.9853], ["O", 0.6136, 0.9081, 0.8187], ["O", 0.9434, 0.1365, 0.5933], ["Si", 0.0059, 0.3369, 0.6678], ["Ca", 0.4897, 0.6217, 0.7502], ["O", 0.0115, 0.0021, 0.9058], ["Si", 0.2714, 0.1827, 0.5583], ["O", 0.5165, 0.8902, 0.7447], ["O", 0.7632, 0.1853, 0.8083], ["Ca", 0.6412, 0.0791, 0.5473], ["Si", 0.7013, 0.2477, 0.847], ["O", 0.6003, 0.1498, 0.9859], ["O", 0.8672, 0.8697, 0.4118], ["O", 0.3609, 0.9007, 0.9826], ["Si", 0.0414, 0.0476, 0.5748], ["O", 0.5438, 0.5296, 0.4353], ["O", 0.5757, 0.4488, 0.6387], ["O", 0.2511, 0.7512, 0.4439], ["O", 0.049, 0.6404, 0.8475], ["O", 0.0307, 0.5368, 0.4365], ["Ca", 0.9574, 0.4153, 0.7629], ["O", 0.5305, 0.0972, 0.7807], ["Si", 0.0312, 0.0373, 0.9512], ["Si", 0.358, 0.7525, 0.4779], ["O", 0.956, 0.437, 0.6972], ["Si", 0.6276, 0.8545, 0.9323], ["Si", 0.4597, 0.1436, 0.821], ["Ca", 0.889, 0.8661, 0.7869], ["Ca", 0.4729, 0.5204, 0.9368], ["Ca", 0.3637, 0.126, 0.4782], ["O", 0.7168, 0.2058, 0.4361], ["O", 0.8297, 0.7541, 0.5722], ["O", 0.1286, 0.5845, 0.9234], ["Ca", 0.9479, 0.2989, 0.8967], ["O", 0.1567, 0.2505, 0.7554], ["O", 0.8401, 0.5755, 0.8161], ["O", 0.5361, 0.7661, 0.9547], ["O", 0.3303, 0.7216, 0.7131], ["O", 0.6159, 0.6023, 0.5025], ["O", 0.8599, 0.5846, 0.8923], ["Ca", 0.8112, 0.9898, 0.8892], ["O", 0.331, 0.2573, 0.6727], ["O", 0.1369, 0.1239, 0.5486], ["O", 0.3746, 0.3871, 0.4093], ["O", 0.7384, 0.9681, 0.7581], ["O", 0.3352, 0.0154, 0.7145], ["O", 0.0439, 0.2079, 0.6895], ["O", 0.17, 0.0574, 0.9653], ["Ca", 0.7556, 0.1249, 0.7161], ["Si", 0.6391, 0.4188, 0.733], ["Si", 0.9012, 0.6514, 0.8525], ["O", 0.1247, 0.9784, 0.6094], ["O", 0.0952, 0.0184, 0.7284], ["O", 0.7271, 0.0228, 0.4885], ["Si", 0.3631, 0.7531, 0.669], ["O", 0.4448, 0.779, 0.8509], ["O", 0.5343, 0.0476, 0.4368], ["Si", 0.8014, 0.6512, 0.9309], ["O", 0.0435, 0.3796, 0.9524], ["O", 0.9737, 0.9413, 0.5508], ["O", 0.5313, 0.8951, 0.5548], ["O", 0.2659, 0.2115, 0.605], ["Si", 0.8341, 0.1749, 0.6237], ["O", 0.4163, 0.0167, 0.8426], ["O", 0.28, 0.4339, 0.9498], ["O", 0.0828, 0.7691, 0.7851], ["O", 0.3712, 0.905, 0.4066], ["O", 0.689, 0.3185, 0.702], ["O", 0.7777, 0.1934, 0.8824], ["O", 0.3496, 0.2253, 0.808], ["O", 0.7392, 0.4165, 0.7704], ["O", 0.4919, 0.7515, 0.4586], ["O", 0.7185, 0.7584, 0.9111], ["Si", 0.9611, 0.787, 0.5567], ["Si", 0.9108, 0.1635, 0.8059], ["Si", 0.4668, 0.5248, 0.6192], ["O", 0.5596, 0.2075, 0.8484], ["Si", 0.4714, 0.9672, 0.7046], ["O", 0.8436, 0.3608, 0.9831], ["Ca", 0.9003, 0.914, 0.4797], ["O", 0.1291, 0.3697, 0.6436], ["O", 0.9494, 0.0297, 0.8208], ["O", 0.7165, 0.7063, 0.4378], ["O", 0.8898, 0.3127, 0.6382], ["O", 0.9544, 0.9386, 0.9771], ["Ca", 0.1184, 0.6216, 0.4822], ["Ca", 0.6376, 0.7115, 0.556], ["Si", 0.7086, 0.4991, 0.8098], ["Si", 0.5981, 0.6459, 0.4588], ["Si", 0.6412, 0.1149, 0.464], ["Ca", 0.0793, 0.8783, 0.8622], ["O", 0.2477, 0.2076, 0.4377], ["O", 0.9049, 0.7194, 0.9546], ["O", 0.2689, 0.6693, 0.8197], ["O", 0.499, 0.3997, 0.7451], ["Si", 0.2082, 0.703, 0.9335], ["O", 0.1424, 0.3728, 0.8854], ["O", 0.3484, 0.8831, 0.5026], ["Si", 0.0641, 0.1592, 0.7349], ["Si", 0.1832, 0.8387, 0.6045], ["O", 0.4237, 0.6436, 0.6452]]}, "definitions": "The barrier for holes is the channel's valence edge less the insulator's, and that for electrons is the insulator's conduction edge less the channel's. By our own rule, the glass's valence edge passes over one filled level for every 20 anions, which in oxides usually puts it 0.2 to 0.7 eV under the highest, and with nitrogen can put it further. Its conduction edge passes over up to as many empty levels that are spread over fewer than ten atoms.", "run_times": ["r²SCAN and HSE06 on the channel's crystal in our DFT code (8 atoms): 120 s on 16 vCPUs (Intel Xeon).", "melt, quench and vibrations of the glass with PET-MAD, 6 runs (117 atoms): 1,856 to 2,880 s each on 4 vCPUs (AMD EPYC).", "r²SCAN relaxation of the glass in our DFT code, 6 runs (117 atoms): 149 to 402 s each on 16 vCPUs (AMD EPYC).", "levels of the glass in our DFT code, once with HSE06 and twice with dielectric-dependent PBE0, 6 runs (117 atoms): 276 to 575 s each on 16 vCPUs (AMD EPYC).", "melt and quench of the insulator on the channel with PET-MAD, 10 runs (234 atoms): 1,043 to 1,129 s each on 16 vCPUs (AMD EPYC).", "r²SCAN relaxation of the stack in our DFT code, 10 runs (234 atoms): 159 to 394 s each on 16 vCPUs (AMD EPYC, Intel Xeon)."]}